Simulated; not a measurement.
{"formula": "La2HfVN5", "space_group": "Cmc2_1", "property": "band gap under pressure", "method": {"name": "r²SCAN, from cells of slightly less and more volume with the shape and atoms relaxed, at 0 K", "program": "dft", "known_error": "In our tests of r²SCAN on nine mostly stiff crystals without moments, the gap's dE/d ln V was on average 1.0 eV from the measured one and its dE/dP 7 meV per GPa, though a soft crystal's error per GPa can be many times that."}, "notes": ["The slopes leave out spin–orbit coupling, which can change them.", "The remaining notes are on the crystal's structure and ground state.", "The gap in r²SCAN is typically 20 to 30% too narrow, by our tests."], "values": {"gap_slope_with_pressure_meV_per_GPa": -16.2, "gap_slope_with_log_volume_eV": 2.18, "least_direct_gap_slope_with_log_volume_eV": 3.1, "hydrostatic_bulk_modulus_GPa": 135}, "structure": {"cell": {"a": 3.385, "b": 14.308, "c": 10.668}, "sites": [["La", "4a", 0, 0.1142, 0], ["La", "4a", 0, 0.136, 0.3448], ["Hf", "4a", 0, 0.2028, 0.6397], ["V", "4a", 0, 0.4494, 0.2416], ["N", "4a", 0, 0.0353, 0.6657], ["N", "4a", 0, 0.2929, 0.0132], ["N", "4a", 0, 0.3284, 0.2843], ["N", "4a", 0, 0.3432, 0.6653], ["N", "4a", 0, 0.4953, 0.8857]], "relaxed_in": "r²SCAN", "starting_structure": "a calculated one from the Alexandria database"}, "ground_state": {"method": "r²SCAN", "program": "dft", "energy_above_hull_meV_per_atom": 23, "band_gap_eV": 1.25, "band_gap_with_spin_orbit_eV": 1.25, "magnetic_order": "none"}, "notes_on_the_results": {"notes": ["With 2% less and more volume (steps of 0.02 in ln V), and the shape and atoms relaxed, the pressure changes by +2.81 and −2.59 GPa, which is a bulk modulus of 135 GPa. Each 1% of volume changes a by 0.23%, b by 0.28% and c by 0.49%.", "The r²SCAN gap changes by −47 meV when squeezed and by +40 meV when stretched, so dE/d ln V is 2.18 eV and dE/dP is −16.2 meV per GPa.", "The least direct gap changes by −65 meV when squeezed and by +59 meV when stretched, so its dE/d ln V is 3.10 eV and its dE/dP is −22.9 meV per GPa."]}, "run_times": {"this_property": ["r²SCAN relaxation in a fixed cell, 6 runs (18 atoms, 180 k-points): from 26 s (4 steps) to 99 s (6 steps) on 16 vCPUs (Intel Xeon), summing to 5.9 min.", "r²SCAN single point with band energies, 3 runs (18 atoms, 40 k-points, bands at 27 k-points): 48 s each on 4 vCPUs (Intel Xeon), summing to 2.4 min.", "Together these used 1.7 vCPU-hours."]}}